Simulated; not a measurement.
{"formula": "AlN", "space_group": "P6_3mc", "property": "relaxed structure and ground state", "method": {"name": "SCAN", "program": "VASP 6.6.1", "in_general": "The crystal is relaxed with density functional theory in VASP, a plane-wave PAW code, using SCAN, a meta-GGA functional, with spin. DFT starts from a learned potential's guess (PET-MAD or PET-OMat) where that lies near the starting structure, and from the starting structure too where the guess goes far. A few collinear magnetic orders are tried wherever a moment survives, and the relaxation keeps the starting symmetry unless such an order lowers it. All this is at 0 K, for perfectly ordered crystals, without zero-point energy, spin–orbit coupling, a Hubbard U or long-range dispersion forces. VASP gives the energies, forces and stresses, and our own optimiser moves the atoms and the cell, with the stress corrected for the finite cutoff."}, "structure": {"cell": {"a": 3.101, "c": 4.968}, "sites": [["Al", "2b", "1/3", "2/3", 0], ["N", "2b", "1/3", "2/3", 0.3817]], "relaxed_in": "SCAN", "starting_structure": "a measured one from the Crystallography Open Database", "before_relaxation": {"space_group": "P6_3mc", "cell": {"a": 3.111, "c": 4.978}, "sites": [["Al", "2b", "1/3", "2/3", 0], ["N", "2b", "1/3", "2/3", 0.385]]}}, "values": {"volume_Å3_per_atom": 10.34, "density_g_per_cm3": 3.29, "formation_energy_eV_per_atom": -1.668, "band_gap_eV": 4.95, "least_direct_gap_eV": 4.95, "magnetic_order": "none"}, "measured": ["Measured at an unlisted temperature: a = 3.111 Å and c = 4.978 Å (Wyckoff, Crystal Structures, volume 1, 1963; COD 9008860). The relaxed volume is 0.8% smaller. In the measured cell, the relaxed fractional coordinates put every atom within 0.01 Å of its measured place."], "notes_on_the_results": {"notes": ["Relaxed AlN: space group P6_3mc, 4 atoms in the primitive cell, 10.34 Å³ per atom, 3.29 g/cm³", "Neighbours: Al has 4 N (3 at 1.88 and 1 at 1.90 Å) [AlN₄ tetrahedron]. N has 4 Al (3 at 1.88 and 1 at 1.90 Å). The shortest Al–Al distance is 3.06 Å.", "Formation energy: −1.668 eV per atom, from fcc Al (space group Fm-3m) and N₂ molecules.", "Magnetism: no moments survive from a start with parallel spins.", "Band gap (SCAN): 4.95 eV, direct, at Γ."]}, "run_times": {"this_calculation": ["VASP, SCAN single point, 2 runs (4 atoms): 39 s (144 k-points, spin-polarised, light settings) and 58 s (600 k-points) on 4 vCPUs (AMD EPYC).", "The learned potential PET-OMat, finite-difference Hessian to precondition DFT's relaxation (4 atoms): 14 s on 4 vCPUs (AMD EPYC).", "VASP, SCAN relaxation (4 atoms, 144 k-points, 3 steps): 80 s on 4 vCPUs (AMD EPYC).", "VASP, SCAN single point with band energies (4 atoms, 320 k-points, bands at 132 k-points): 1.9 min on 4 vCPUs (AMD EPYC).", "Together these used 20 vCPU-minutes."]}}